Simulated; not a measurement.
{"property": "core-level binding energies and their shifts (XPS)", "surface": "bare anatase TiO₂(101)", "species": "pyrrole (pyrrole), adsorbed whole. 1 of its C is bonded to 1 Ti of the surface. It donates 1 hydrogen bond.", "structure_from": "r²SCAN+rVV10 in our DFT code relaxed it, after a search with a learned potential. It's the lowest structure found in which the adsorbate stays whole, and its reactions, which may lead lower, weren't searched for. In that functional it lies at -0.89 eV from the clean slab and the free adsorbate.", "series": ["Core levels after adsorption of aromatic rings on bare anatase TiO₂(101), changing the ring", "Core levels after adsorption of pyrrole on bare oxides, changing the oxide"], "slab": "The slab was cut from the bulk crystal, with 4 corrugated layers, of which the lowest is held. Its back is bare and relaxed. Here its cell has 96 O, 48 Ti, 4 C, N and 5 H in all, on 1.16 nm², which makes 0.86 of the added species per nm².", "definition": "A binding energy is the energy that takes one electron out of that atom's core shell, with the other electrons relaxed and the nuclei held, as in the main line of an X-ray photoelectron spectrum (XPS). It counts from the clean face's vacuum level, with the substrate's own lines held where they are on the clean face, as spectra are aligned in practice. A measured spectrum counts from the sample's Fermi level, and so lies several eV lower, so it's the distances between the lines here, the substrate's included, that compare with one. A shift is this line less the other, so that a positive one is a higher binding energy. Its initial-state part is the change in the depth of the shell's Kohn–Sham level without a hole, and its final-state part is the rest, which is negative where the hole is better screened. Satellites, multiplets and vibrations are left out.", "method": "Plane-wave PAW DFT in VASP 6.6.1, in r²SCAN, HSE06 and PBEsol, all on that one structure, with a cutoff of 450 eV, real-space projectors, Gaussian smearing of 0.05 eV, the Γ point, and the Coulomb kernel cut off across the vacuum. The PAW files are O, Ti_sv, C, N_GW and H. Each energy is the difference of two self-consistent total energies, with and without the hole (ΔSCF). The hole is spherical and has no spin, and the rest of the core is frozen. The runs have no spin. The electron leaves the slab. Our own classical correction turns the thin slab, with a hole in every cell, into a thick solid with one hole. It treats the hole as a charge in a layered dielectric (after Komsa and Pasquarello, Phys. Rev. Lett. 110, 095505, 2013), whose permittivity is the slab's own answer to a field in r²SCAN. With a hole the bands' fillings are held, with few or no empty bands, so VASP's warnings of too few bands and of their order are expected. The energy is minimised until a step gains under 3 meV, or for at most 16 steps (twice, if those still gain over 30), in PBEsol from the ground state's orbitals, and then in each other functional from the last one's. That aims at the state which grows out of the ground state, though where the hole pulls an empty level down, electrons can drift into it. Charges are Bader's, from critic2, and count the hole's own. They're only a rough guide to a shift, since a hole makes its atom's basin swell, and the border between two atoms of one element moves easily. So a species' gain of Bader electrons overstates what the hole draws from the slab, most of all where its atom is bonded to the surface. A bond here is a distance within about 0.4 Å of the sum of two covalent radii.", "scale": "The calculation gives only differences, so each functional is made to match one measured line of each element, which no shift depends on: C 1s at 290.84 eV in CH4 gas (as given by Wang and Chong, 2025); N 1s at 405.52 eV in NH3 gas (as given by Jana and Herbert, 2023); Ti 2p3/2 at 453.8 eV from the Fermi level in titanium (as given by the X-Ray Data Booklet), with HSE06 made to match r²SCAN on TiCl4 gas instead; O 1s at 539.9 eV in H2O gas (as given by Ozaki et al., 2016). ", "known_errors": "Our lab check was on OH, water and small molecules on oxides, half of them on TiO₂. r²SCAN missed 14 measured shifts between two lines of one element in one sample by 0.30 eV on average, or 11% of their mean size (HSE06 by 0.31 eV and PBEsol by 0.29 eV), and by 1.1 at most, and had the right sign in 14 of the 14 of 0.2 eV or more. It missed 4 distances between lines of unlike elements by 0.34 eV on average, or 0.16% (HSE06 by 0.26 eV and PBEsol by 0.53 eV), and by 0.5 at most. That met our own marks. A transition metal's own line in a compound is less sure: r²SCAN missed 6 measured shifts of Ti, Cr, Fe and Co between gases by 0.45 eV on average, or 18% (HSE06 by 0.30 eV). The scale of Ti is set in a metallic crystal, and carries over to other materials less well. On such scales r²SCAN's binding energies of gases were off from measurements by -0.1 to +0.1 eV for Sn, -1.2 to -0.3 eV for Ti, -1.1 to -0.3 eV for Cr, +0.3 to +0.4 eV for Fe and +0.2 to +0.9 eV for Co (at most 0.3%), and no other element was tested. A distance between such a line and another element's has that error too, and shifts between like compounds should be surer. On the molecules by which we chose the PAW files, r²SCAN's shifts differed on average from those of all-electron PySCF, whose whole core relaxes, by 0.05 eV for C (1%; 10 molecules; 0.03 eV in the final-state part alone), 0.04 eV for N (1%; 8 molecules; 0.02 eV in the final-state part alone), 0.09 eV for Ti (3%; 3 molecules; 0.10 eV in the final-state part alone) and 0.03 eV for O (2%; 8 molecules; 0.05 eV in the final-state part alone). In tests on a few insulators and semiconductors, a line moved by 0.03 eV on average and 0.16 at most with the holes twice as far apart, at the same coverage (21 holes, in PBEsol); by 0.03 eV on average and 0.10 at most with a thicker slab (9 holes, in PBEsol); by 0.01 eV on average and 0.08 at most with a finer k-mesh (15 holes, in PBEsol); by 0.03 eV on average and 0.13 at most with a cutoff of 600 eV and exact projectors (9 holes, in r²SCAN). Between our thin slabs of one compound, the distance of the substrate's own lines from each other varies by up to about 0.4 eV (0.7 in SrTiO₃). No shift of a surface species from a free molecule was checked against measurements, and such a one also has the error of the face's vacuum level. The lines are for this coverage, and include the field of the species in the other cells. In three PBEsol tests outside metals, a quarter of the coverage moved a line by 0.14 to 0.37 eV, or 14 to 27% of the species' change to the vacuum level. A line also depends on its structure: bonds 0.02 Å shorter moved one molecule's Hf 4f by 0.22 eV.", "substrate": {"about": "Its own lines are of a hole on one atom near the clean slab's middle, which is only 6 Å under its outermost atoms, moved by their initial-state shifts to the mean of that element's atoms there.", "binding_energy_eV": {"Ti 2p3/2": {"r²SCAN": 463.4, "HSE06": 463.7, "PBEsol": 462.98}, "O 1s": {"r²SCAN": 535.58, "HSE06": 535.64, "PBEsol": 535.67}}, "electronic_permittivity_in_the_slab's_middle_in_r²SCAN": 5.3, "change_of_the_vacuum_level_from_the_clean_face's_in_r²SCAN_eV": -0.36}, "lines": [{"line": "C 1s", "atom": "C1", "which_is": "C in pyrrole, bonded to H and 2 C, and to Ti of the surface", "atoms_like_it_with_itself": 1, "bond_lengths_ang": {"H": [1.08], "C": [1.39, 1.42], "surface Ti": [2.74]}, "height_over_the_clean_face's_outermost_heavy_atom_ang": 2.0, "binding_energy_eV": {"r²SCAN": 289.53, "HSE06": 289.62, "PBEsol": 289.57}, "shifts": [{"from": "free pyrrole's C bonded to H and 2 C", "eV": {"r²SCAN": -0.35, "HSE06": -0.31, "PBEsol": -0.41}, "initial-state_part_in_r²SCAN_eV": 1.06, "final-state_part_in_r²SCAN_eV": -1.41}], "in_r²SCAN": {"bader_charge_without_and_with_the_hole_e": [-0.01, -1.26], "species'_gain_of_bader_electrons_with_the_hole": 0.14, "correction_for_the_hole's_images_already_included_eV": 3.58}}, {"line": "N 1s", "atom": "N2", "which_is": "N in pyrrole, bonded to H and 2 C", "atoms_like_it_with_itself": 1, "bond_lengths_ang": {"H": [1.01], "C": [1.36, 1.37]}, "hydrogen_bonds": ["donated to O, 2.11 Å from the H"], "height_over_the_clean_face's_outermost_heavy_atom_ang": 2.1, "binding_energy_eV": {"r²SCAN": 405.43, "HSE06": 405.48, "PBEsol": 405.43}, "shifts": [{"from": "free pyrrole's N bonded to H and 2 C", "eV": {"r²SCAN": -0.74, "HSE06": -0.7, "PBEsol": -0.82}, "initial-state_part_in_r²SCAN_eV": 0.65, "final-state_part_in_r²SCAN_eV": -1.39}], "in_r²SCAN": {"bader_charge_without_and_with_the_hole_e": [-1.37, -1.26], "species'_gain_of_bader_electrons_with_the_hole": 0.13, "correction_for_the_hole's_images_already_included_eV": 3.6}}, {"line": "C 1s", "atom": "C3", "which_is": "C in pyrrole, bonded to H, N and C", "atoms_like_it_with_itself": 2, "bond_lengths_ang": {"H": [1.08], "N": [1.37], "C": [1.37]}, "height_over_the_clean_face's_outermost_heavy_atom_ang": 2.5, "binding_energy_eV": {"r²SCAN": 290.38, "HSE06": 290.46, "PBEsol": 290.39}, "shifts": [{"from": "free pyrrole's C bonded to H, N and C", "eV": {"r²SCAN": -0.38, "HSE06": -0.35, "PBEsol": -0.46}, "initial-state_part_in_r²SCAN_eV": 0.9, "final-state_part_in_r²SCAN_eV": -1.28}], "in_r²SCAN": {"bader_charge_without_and_with_the_hole_e": [0.37, -0.78], "species'_gain_of_bader_electrons_with_the_hole": 0.13, "range_of_the_like_atoms'_initial-state_shifts_from_this_one_eV": [0.0, 0.08], "correction_for_the_hole's_images_already_included_eV": 3.64}}, {"line": "C 1s", "atom": "C4", "which_is": "C in pyrrole, bonded to H and 2 C", "atoms_like_it_with_itself": 1, "bond_lengths_ang": {"H": [1.08], "C": [1.37, 1.42]}, "height_over_the_clean_face's_outermost_heavy_atom_ang": 2.5, "binding_energy_eV": {"r²SCAN": 289.47, "HSE06": 289.55, "PBEsol": 289.5}, "shifts": [{"from": "free pyrrole's C bonded to H and 2 C", "eV": {"r²SCAN": -0.41, "HSE06": -0.38, "PBEsol": -0.48}, "initial-state_part_in_r²SCAN_eV": 0.9, "final-state_part_in_r²SCAN_eV": -1.31}], "in_r²SCAN": {"bader_charge_without_and_with_the_hole_e": [-0.1, -1.22], "species'_gain_of_bader_electrons_with_the_hole": 0.12, "correction_for_the_hole's_images_already_included_eV": 3.64}}, {"line": "Ti 2p3/2", "atom": "Ti5", "which_is": "surface Ti bonded to 5 O, and to C of the species", "atoms_like_it_with_itself": 1, "bond_lengths_ang": {"O": [1.83, 1.83, 1.96, 1.98, 2.07], "species C": [2.74]}, "height_over_the_clean_face's_outermost_heavy_atom_ang": -0.7, "doubt": "Its energy was slow to settle, probably as electrons drifted into a level that the hole pulls down. So every functional's value may include some or all of that transfer, and a measured line may be split, or lie higher. ", "binding_energy_eV": {"r²SCAN": 463.26, "HSE06": 463.5, "PBEsol": 462.89}, "shifts": [{"from": "the substrate's own line", "eV": {"r²SCAN": -0.14, "HSE06": -0.19, "PBEsol": -0.09}, "initial-state_part_in_r²SCAN_eV": -0.19, "final-state_part_in_r²SCAN_eV": 0.05}], "in_r²SCAN": {"bader_charge_without_and_with_the_hole_e": [2.27, 2.04], "correction_for_the_hole's_images_already_included_eV": 3.19}}], "agreement_of_the_functionals": {"shifts_whose_sign_they_agree_on": 4, "shifts_whose_sign_they_disagree_on": 0, "other_shifts_within_0.1_eV_of_zero_in_one_or_more": 1, "their_mean_span": "0.10 eV, or 26% of the shifts' mean size"}, "clean_face's_top_atoms'_binding_energies_in_r²SCAN_eV": ["Ti bonded to 5 O, 0.9 Å deep: 463.26", "Ti bonded to 6 O, 1.4 Å deep: 463.46"], "structure": {"about": "In Å, with z along the outward normal. The atoms with lines are numbered, and the rest of the species and the slab's nearest atoms follow.", "cell_ang": [[11.325, 0.0, 0.0], [0.0, 10.247, 0.0], [0.0, 0.0, 26.0]], "atoms": ["C1 0.00 0.00 0.00", "N2 1.64 -1.49 0.12", "C3 2.17 -0.29 0.51", "C4 1.18 0.66 0.46", "Ti5 0.05 0.34 -2.72", "C 0.33 -1.33 -0.21", "H 1.28 1.70 0.70", "H -0.99 0.42 -0.06", "H -0.27 -2.16 -0.54", "H 2.16 -2.31 -0.12", "H 3.21 -0.20 0.80", "O 0.05 1.27 -4.31", "O 0.02 2.02 -1.98", "O 1.95 -0.17 -2.67", "O -1.85 -0.17 -2.62", "O 0.05 -1.61 -3.41", "O 1.96 -3.20 -2.02", "O -1.83 -3.18 -2.00", "Ti 0.04 3.11 -3.42", "Ti 1.93 -2.00 -3.44", "Ti -1.83 -2.00 -3.42", "O 3.83 1.94 -1.98"]}, "run_times": ["the ground state of a slab in VASP, in PBEsol and then r²SCAN and then HSE06, with its answer to a field (154 atoms): 3,239 s on 16 vCPUs (Intel Xeon).", "a core hole of a slab in VASP, in PBEsol and then r²SCAN and then HSE06, 5 runs (154 atoms): 2,202 to 3,332 s each on 16 vCPUs (AMD EPYC, Intel Xeon)."]}